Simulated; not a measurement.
{"formula": "WFeP", "space_group": "P2_1/m", "property": "orbital make-up of the electronic states", "method": {"name": "r²SCAN, with Löwdin's projections of the states", "program": "our DFT code", "known_error": "In our tests on 61 crystals, our DFT code and VASP agreed within 0.05 eV on a centre and 1 point on a share nine times in ten, but another choice of orbitals often changes a share by 10 to 60% of itself, and typically moves a centre by 0.1 eV, or by 0.3 for an early metal's d and 0.7 for a metal's p."}, "notes": ["Our DFT code projects the states on free atoms' orbitals, made orthogonal by Löwdin's method, and our own script averages over energy, so counts and shares are approximate.", "A shell's centre is the mean energy of the middle 80% of its filled states, over all its element's atoms, and its marks are the means around their 10% and 90% points. Its count includes its share of the bonds, so a formally empty shell has one too.", "Energies are from the Fermi level, and states are counted down to −12 eV, or −17 for W 5d and P 3p. A shell may have gaps between its marks, so its centre is a mean and needn't be a level. Weight in a distant band can pull a mark far out, and the centre too.", "Densities of states are of both spins, and are converged to about 5%, except beside narrow peaks and in dips. Those at the Fermi level are averaged over about 0.1 eV, so beside a steep edge they take in its tail.", "The rest of the states lies in shells that aren't named, such as most elements' outer s, or in no orbital, as between the atoms. Most metals' empty p shells aren't projected on, so their neighbours' counts and shares take in part of that weight.", "These states are calculated without spin–orbit coupling, which would split W 5d.", "The remaining notes are on the crystal's structure and ground state.", "r²SCAN puts the magnetic metals Cr, Fe and Co too low in energy beside many of their compounds, so one that has been made can seem unstable, most of all where that element is among its competing phases."], "caution": "The crystal's structure or ground state is in some doubt; see the notes after the results.", "values": {"filled_shells": {"W 5d": {"electrons_per_atom": 5.2, "centre_eV": -3.52, "lower_mark_eV": -8.1, "upper_mark_eV": -0.6}, "Fe 3d": {"electrons_per_atom": 7.0, "centre_eV": -2.17, "lower_mark_eV": -5.1, "upper_mark_eV": -0.6}, "P 3p": {"electrons_per_atom": 3.5, "centre_eV": -6.15, "lower_mark_eV": -8.2, "upper_mark_eV": -3.4}}, "states_at_the_fermi_level_per_eV_per_atom": 0.64, "mean_states_per_eV_per_atom_in_ranges_from_the_fermi_level": {"−1.5 to 0 eV": 0.88, "−0.3 to 0 eV": 0.63, "0 to 0.3 eV": 0.7, "0 to 1.5 eV": 0.65}, "shares_at_the_fermi_level_percent": {"W 5d": 50, "Fe 3d": 42, "P 3p": 3, "the rest": 5}, "states_at_the_fermi_level_per_eV_per_atom_of_its_element": {"W 5d": 0.95, "Fe 3d": 0.79, "P 3p": 0.062}}, "structure": {"cell": {"a": 5.801, "b": 3.701, "c": 10.021, "beta": 90.36}, "sites": [["W", "2e", 0.0267, 0.25, 0.2123], ["W", "2e", 0.5306, 0.25, 0.118], ["W", "2e", 0.6513, 0.25, 0.42], ["Fe", "2e", 0.0171, 0.25, 0.5884], ["Fe", "2e", 0.1391, 0.25, 0.9571], ["Fe", "2e", 0.6351, 0.25, 0.7097], ["P", "2e", 0.2328, 0.25, 0.4137], ["P", "2e", 0.2682, 0.25, 0.7503], ["P", "2e", 0.7664, 0.25, 0.9181]], "relaxed_in": "r²SCAN", "starting_structure": "a calculated one from the Alexandria database"}, "ground_state": {"method": "r²SCAN", "program": "our DFT code", "energy_above_hull_meV_per_atom": 46, "magnetic_order": "ferrimagnetic", "kind_of_order_is_decided_in_this_method": false}, "notes_on_the_results": {"notes": ["Within 1.5 eV of the Fermi level the density of states, per eV and atom and averaged over about 0.1 eV, is highest (1.06) at −1.10 eV. Within 1.5 eV of the Fermi level it is lowest (0.29) at +0.50 eV.", "The remaining notes are on the crystal's structure and ground state.", "Another structure of this formula, one built by analogy with a form of MoFeP, in space group Pnma, lies 21 meV per atom below the crystal.", "The magnetic order is undecided, since the lowest states are too close to rank with confidence. DFT often gives a metal weak moments that the real one lacks, so this one's may not be real."]}, "run_times": {"this_property": ["Our DFT code, r²SCAN single point with density of states (18 atoms, 240 k-points, 1,512-point k-mesh for the density of states, spin-polarised): 5.8 min on 16 vCPUs (Intel Xeon)."]}}